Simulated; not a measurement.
{"reaction": "BH3(NHMe2) → BH3 + HNMe2", "what": "Loss of NHMe2 from (dimethylamine)trihydridoboron as a neutral molecule, in the gas", "ligands": {"NHMe2": "dimethylamine"}, "about": "Each species is calculated as one uncharged molecule in vacuum, in its lowest form found, whatever its form in a real solid, liquid or vapour. Molecules are chosen to fill series, and some have never been made.", "series": ["Loss of NHMe2 from MH3(NHMe2) as a neutral molecule, in the gas", "Loss of L from BH3L as a neutral molecule, in the gas", "Loss of NHMe2 from B(NHMe2)Z3 as a neutral molecule, in the gas"], "method": {"program": "The DFT code, in Gaussian basis sets, with all electrons and scalar relativity (X2C).", "structures": "Shapes, conformers and spins were searched with the learned potential OrbMol-v2. The lowest few of each spin were then relaxed in PBE0-D3(BJ), which also gave the harmonic vibrations. That used x2c-TZVPPall on C and H, and the energies' basis on other atoms.", "energies": "Single points on those structures, each with a search for lower electronic states, in x2c-TZVPPall (quadruple zeta from K on) with added diffuse functions, and with no counterpoise correction. Open shells are unrestricted, and so is a singlet where that lowers it. Each species has the spin that is lowest in ωB97M-V, which is the main method. ωB97M(2) is a double hybrid.", "CCSD(T)": "On restricted Hartree–Fock orbitals, in x2c-TZVPPall, plus MP2's change on going to x2c-QZVPPall with added diffuse functions. Hf to Hg instead have cc-pwCVTZ-PP and cc-pwCVQZ-PP, with core potentials. The valence is correlated, with any shells just under it, and the rest is frozen. It isn't extrapolated to a complete basis.", "thermal_terms": "An ideal gas at 1 bar, of rigid rotors with PBE0-D3(BJ)'s unscaled harmonic vibrations. The entropy of modes under about 100 cm⁻¹ is damped by Grimme's formula. Only one conformer counts, so entropies and free energies of floppy molecules are rough. All the methods share these terms, and the spin–orbit shift.", "charges_and_bond_orders": "Intrinsic charges and spin populations come from the DFT code's own form of intrinsic atomic orbitals, and bond orders are Wiberg–Mayer indices in similar orbitals.", "spin_orbit_coupling": "Only degenerate radicals' first-order lowering is counted, from their PBE0 orbitals, or for a free atom from the DFT code's built-in PBE atom."}, "check_against_measurements": "On 25 measured binding enthalpies of neutral ligands (mostly CO on transition metals, and amines and ethers on group 13), ωB97M-V is off by a mean of 13 kJ/mol (12%), and misses the marks that were set beforehand. Its changes between like molecules are 52% off, and 23 of the 27 clear ones have the right sign. The other methods' mean errors are PBE0-D3(BJ) 14% (a miss), r²SCAN-D4 17% (a miss), ωB97M(2) 27% (a miss), CCSD(T) 9.9% on 18. CCSD(T)'s leaves out 2 cases with a free Cu atom or opposed spins, withheld by a rule made after this check showed that such values can be far off.", "check_of_the_search": "Of 139 random reactions that were searched again, with 2.5 times the effort and other random starts, 0 of 263 species and 2 of 32 saddles came out over 4 kJ/mol lower. The largest fall in a barrier was 41 kJ/mol (13%). The reaction enthalpies moved by a mean of 0.1 kJ/mol (0.04%). That leaves out 1 whose repeat hadn't ended.", "products_less_reactants": {"enthalpy_at_298_K_kJ_per_mol": {"ωB97M-V": 152.0, "PBE0-D3(BJ)": 161.6, "r²SCAN-D4": 159.3, "ωB97M(2)": 155.2, "CCSD(T)": 151.8}, "agreement": "The 5 values agree on its sign. They span 10 kJ/mol, or 6% of ωB97M-V's.", "its_parts_kJ_per_mol": {"ωB97M-V electronic energy": 167.8, "spin–orbit shift": 0.0, "PBE0-D3(BJ) zero-point energy": -22.0, "heating to 298 K": 6.2}, "PBE0-D3(BJ)_entropy_at_298_K_J_per_mol_K": 155, "ωB97M-V_Gibbs_energy_at_1_bar_kJ_per_mol": {"298 K": 106, "500 K": 74, "700 K": 43}, "D3(BJ)_dispersion's_part_of_PBE0's_value_kJ_per_mol": 8.5}, "the_broken_bond_in_PBE0-D3(BJ)": {"ligand": "NHMe2", "distances_Å": {"B–N": 1.623}, "bond_order": 0.74, "relaxed_force_constant_N_per_m": 215, "ligand's_intrinsic_charge_e": 0.47, "ligand's_Bader_charge_e": 0.07, "electronic_energy_to_part_the_unrelaxed_fragments_kJ_per_mol": 240, "their_relaxation_afterwards_kJ_per_mol": {"the rest": -59, "the ligand": -4}}, "ceilings_on_the_rate": {"method": "A rough ceiling, as no path was searched: the equilibrium constant, times the rate at which the two products would rejoin if every collision of hard spheres 5 Å across did so, and at most kT/h. A barrier to rejoining, a change of spin or the need to line up makes the real rate lower, perhaps by powers of ten. It's the forward rate alone, in the high-pressure limit, so a small molecule at a reactor's pressure can be far slower, and a surface far faster. The rates aren't checked against measurements, and an error of 10 kJ/mol changes one 8-fold at 300 °C. The methods share their entropies, whose error can be tenfold too, and isn't in the spread.", "200 °C": {"log10_of_the_rate_per_s": {"ωB97M-V": 1.4, "PBE0-D3(BJ)": 0.4, "r²SCAN-D4": 0.6, "ωB97M(2)": 1.1, "CCSD(T)": 1.4}, "spread_across_methods_in_powers_of_ten": 1.1, "in_ωB97M-V": {"set_by": "the products' parting", "ΔH_kJ_per_mol": 152, "log10_of_the_prefactor_of_exp(−ΔH/RT)_per_s": 18.2}}, "300 °C": {"log10_of_the_rate_per_s": {"ωB97M-V": 4.3, "PBE0-D3(BJ)": 3.4, "r²SCAN-D4": 3.6, "ωB97M(2)": 4.0, "CCSD(T)": 4.3}, "spread_across_methods_in_powers_of_ten": 0.9, "in_ωB97M-V": {"set_by": "the products' parting", "ΔH_kJ_per_mol": 152, "log10_of_the_prefactor_of_exp(−ΔH/RT)_per_s": 18.1}}, "400 °C": {"log10_of_the_rate_per_s": {"ωB97M-V": 6.3, "PBE0-D3(BJ)": 5.6, "r²SCAN-D4": 5.8, "ωB97M(2)": 6.1, "CCSD(T)": 6.3}, "spread_across_methods_in_powers_of_ten": 0.8, "in_ωB97M-V": {"set_by": "the products' parting", "ΔH_kJ_per_mol": 151, "log10_of_the_prefactor_of_exp(−ΔH/RT)_per_s": 18.1}}}, "species": [{"species": "BH3(NHMe2)", "name": "(dimethylamine)trihydridoboron", "formula": "C2H10BN", "spin": "singlet", "starts_relaxed": {"by the learned potential": 32, "by DFT, until clearly higher": 1}, "in_PBE0-D3(BJ)": {"bonds_to_the_centre": [{"ligand": "H", "count": 3, "distances_Å": {"B–H": 1.215}, "bond_order": 0.98, "relaxed_force_constant_N_per_m": 326, "ligand's_intrinsic_charge_e": -0.02}, {"ligand": "NHMe2", "count": 1, "distances_Å": {"B–N": 1.623}, "bond_order": 0.74, "relaxed_force_constant_N_per_m": 215, "ligand's_intrinsic_charge_e": 0.47}], "angles_degrees": {"H–B–H": [113], "H–B–N": [105, 106]}, "centre's_charge_e": {"intrinsic": -0.42, "Bader": 1.84}, "dipole_moment_D": 5.11, "highest_filled_level_eV": -7.7, "orbital_gap_eV": 7.21, "zero_point_energy_kJ_per_mol": 333.7, "entropy_at_298_K_J_per_mol_K": 304, "strongest_harmonic_infrared_bands_[cm⁻¹,km/mol]": [[1141, 46], [1187, 53], [2420, 63], [2480, 446], [3059, 60]], "atoms_Å": "B 0.000 0.000 0.000; H 1.158 0.151 0.333; H -0.125 -0.264 -1.178; H -0.607 -0.761 0.724; C -0.672 1.873 1.609; N -0.696 1.452 0.203; C -0.095 2.468 -0.669; H -1.163 2.839 1.740; H 0.368 1.941 1.922; H -1.165 1.113 2.211; H -1.665 1.332 -0.074; H -0.174 2.135 -1.701; H 0.960 2.551 -0.412; H -0.585 3.436 -0.543"}}, {"species": "BH3", "name": "borane", "formula": "H3B", "spin": "singlet", "starts_relaxed": {"by the learned potential": 16, "by DFT, until clearly higher": 3}, "in_PBE0-D3(BJ)": {"bonds_to_the_centre": [{"ligand": "H", "count": 3, "distances_Å": {"B–H": 1.193}, "bond_order": 1.0, "relaxed_force_constant_N_per_m": 381, "ligand's_intrinsic_charge_e": 0.03}], "angles_degrees": {"H–B–H": [120]}, "centre's_charge_e": {"intrinsic": -0.08, "Bader": 1.89}, "dipole_moment_D": 0.0, "highest_filled_level_eV": -9.92, "orbital_gap_eV": 7.94, "zero_point_energy_kJ_per_mol": 68.6, "entropy_at_298_K_J_per_mol_K": 188, "strongest_harmonic_infrared_bands_[cm⁻¹,km/mol]": [[1148, 78], [1192, 23], [2695, 246]], "atoms_Å": "B 0.000 0.000 0.000; H 0.316 -0.720 -0.897; H -0.012 1.182 -0.160; H -0.305 -0.462 1.056"}}, {"species": "HNMe2", "name": "dimethylamine", "formula": "C2H7N", "smiles": "CNC", "spin": "singlet"}], "run_times": ["search over shapes, conformers and spins, with the learned potential OrbMol-v2, 3 runs (4 to 14 atoms): 13 to 36 s each on 4 vCPUs (AMD EPYC, Intel Xeon).", "PBE0-D3(BJ) relaxations and vibrations, in the DFT code, 3 runs (4 to 14 atoms): 7 to 81 s each on 4 vCPUs (AMD EPYC).", "single points in four functionals, with PBE0's charges and bond orders, in the DFT code, 3 runs (4 to 14 atoms): 12 to 69 s each on 4 vCPUs (AMD EPYC).", "CCSD(T) in a triple-zeta basis, and MP2 in a quadruple-zeta one, in the DFT code (14 atoms): 26 s on 16 vCPUs (AMD EPYC).", "CCSD(T) in a triple-zeta basis, and MP2 in a quadruple-zeta one, in the DFT code (4 atoms): 3 s on 4 vCPUs (AMD EPYC).", "CCSD(T) in a triple-zeta basis, and MP2 in a quadruple-zeta one, in the DFT code (10 atoms): 11 s on 8 vCPUs (AMD EPYC).", "PBE0-D3(BJ) single points of the two unrelaxed fragments, in the DFT code (4 atoms): 6 s on 4 vCPUs (AMD EPYC)."]}